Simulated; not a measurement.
{"material": "Zr₆FeAl₂ on AlAs(001)", "family": "metallic compounds on III–V and II–VI semiconductors", "design": {"semiconductor": "AlAs", "face": "(001)", "contact": "Zr6FeAl2"}, "name": "Zr₆FeAl₂ on AlAs(001)", "semiconductor": "AlAs", "semiconductor_face": "(001)", "contact": "Zr6FeAl2", "contact_structure": "relaxed from COD 8104156", "contact_space_group": "P-62m", "spin": "none, so any magnetic order is left out", "terminating_element": null, "segregated_element": null, "method": "Periodic cells of alternating semiconductor and contact, each with two interfaces and its own orientation of the contact, which takes the strain. The learned potential PET-MAD chose each cell's endings and arrangement. Our DFT code then relaxed all but the semiconductor's middle in r²SCAN (PAW, 480 eV). A barrier joins r²SCAN's Fermi level to the bulk's HSE06 band edges through the electrostatic potential in that middle, with spin–orbit coupling in the valence edge. It and the interface energy are means of the cell's two interfaces. The interface energy is against the bulk semiconductor and the strained contact, whose strain energy is the learned potential's, at the chemical potentials given, and against the pure element for any added atoms. A relaxation has settled once its forces are under 0.12 eV/Å and the next step promises under 0.03 eV, or once they are under 0.35 eV/Å and two steps have gained under 0.03 eV.", "check_against_measurements": {"summary": "This method failed its comparison with measurements on such contacts. Against 47 published barriers of cleanly laid contacts on III–V crystals, nearly all pure metals and two on an antimony-covered face, it was 0.30 eV off (root mean square), and 0.19 eV too low on average. The difference between two contacts on one crystal was 0.22 eV off, which is worse than the 0.17 eV of predicting none, though the difference between two semiconductors under one metal did beat that. These compounds, the ordered alloys and interface energies are unchecked. So these values are this method's, and aren't known to be a real contact's.", "properties": {}}, "notes": ["arsenic's chemical potential is against its layers as r²SCAN relaxed them, which lie much further apart than in grey arsenic", "every interface is clean and at 0 K; the search lets the outer 3 to 4 Å of each crystal mix, which for a reactive metal can take up most or all of the contact, as that may be only 11 Å thick", "the search is short and can miss the lowest arrangement, and the barriers have no image lowering or band bending", "the k-mesh is shifted to leave out the zone's centre, so states at a band's very edge aren't sampled; a negative barrier means that the Fermi level lies in the band, and its size is rough", "VASP supplied the band edges' small steps from the k-mesh to the true extrema, and the spin–orbit shift"], "caution": "Some of these results are doubtful; see the notes after them.", "electron_barrier_eV": 0.31, "hole_barrier_eV": 1.69, "hse06_band_gap_eV": 1.99, "interface_energy_J_per_m2": -0.04, "values_are": "means over the cells", "cells_without_a_result": 0, "barrier_standard_error_eV": 0.14, "barrier_standard_error_is": "from the 0.14 eV by which such a contact's cells usually scatter", "chemical_potentials_against_the_elements_eV": {"Al": -0.41, "As": -0.84, "Zr": -0.14, "Fe": -0.82}, "cells": [{"contact_face": "(10-11)", "contact_strains_percent": [4.9, 0.9], "area_angstrom2": 64.4, "formula": "Al39As36Fe3Zr26", "electron_barrier_eV": 0.31, "hole_barrier_eV": 1.69, "interface_energy_J_per_m2": -0.04, "rough_electron_barriers_at_the_semiconductors_upper_and_lower_faces_from_the_field_in_its_middle_eV": [0.2, 0.41], "k_mesh": [4, 4, 1], "largest_force_eV_per_angstrom": 0.084, "relaxation_settled": true, "thickest_mixed_layer_angstrom": 1.6, "contact_atoms": 36, "contact_atoms_over_3.6_angstrom_from_the_semiconductors": 17, "structure_from_the_learned_potential": {"lattice_angstrom": [[-8.028, 0.0, 0.0], [-4.014, -8.028, 0.0], [-4.889, -3.828, 35.361]], "species": ["Zr", "Al", "Fe", "Zr", "Al", "Zr", "Zr", "Zr", "Zr", "As", "As", "As", "As", "Zr", "Al", "Al", "Al", "Al", "As", "As", "As", "As", "Al", "Al", "Al", "Al", "As", "As", "As", "As", "Al", "Al", "Al", "Al", "As", "As", "As", "As", "Al", "Al", "Al", "Al", "As", "As", "As", "As", "Al", "Al", "Al", "Al", "As", "As", "As", "As", "Al", "Al", "Al", "Al", "As", "As", "As", "As", "Al", "Al", "Al", "Al", "As", "As", "As", "As", "Al", "Al", "Al", "Al", "Zr", "As", "Zr", "As", "As", "As", "Zr", "Al", "Zr", "Zr", "Zr", "Zr", "Zr", "Al", "Zr", "Fe", "Al", "Zr", "Zr", "Zr", "Zr", "Zr", "Al", "Fe", "Zr", "Al", "Zr", "Zr", "Zr", "Zr"], "cartesian_positions_angstrom": [[-1.887, -0.744, -14.957], [-4.961, 0.002, -14.71], [-8.757, -3.266, -14.255], [-4.121, -2.967, -14.125], [-4.911, -5.788, -13.654], [-9.952, -5.334, -13.185], [-7.508, -0.528, -13.015], [-6.99, -3.775, -12.636], [-7.194, -7.784, -12.467], [-1.936, -2.337, -12.463], [-5.25, -1.563, -11.933], [-3.997, -6.486, -11.287], [-8.112, -5.706, -11.07], [-3.934, -3.739, -11.008], [-1.205, -2.04, -10.062], [-6.011, -6.039, -9.866], [-6.597, -1.996, -9.887], [-10.074, -6.092, -9.769], [-1.999, -0.106, -8.614], [-2.115, -3.934, -8.603], [-5.895, -3.983, -8.545], [-6.046, -0.079, -8.445], [-8.031, -4.015, -7.186], [-3.984, -0.047, -7.132], [-4.054, -8.024, -7.083], [-3.992, -3.964, -7.004], [-4.017, -6.021, -5.679], [-8.023, -6.027, -5.752], [-8.036, -2.032, -5.715], [-4.009, -1.971, -5.644], [-6.021, -2.007, -4.257], [-2.007, -2.007, -4.257], [-6.021, -6.021, -4.257], [-10.034, -6.021, -4.257], [-10.034, -8.028, -2.838], [-6.021, -8.028, -2.838], [-6.021, -4.014, -2.838], [-2.007, -4.014, -2.838], [-4.014, -4.014, -1.419], [-8.028, -4.014, -1.419], [-4.014, -8.028, -1.419], [-4.014, 0.0, -1.419], [-4.014, -2.007, 0.0], [-8.028, -2.007, 0.0], [-4.014, -6.021, 0.0], [-8.028, -6.021, 0.0], [-10.034, -6.021, 1.419], [-6.021, -6.021, 1.419], [-6.021, -2.007, 1.419], [-2.007, -2.007, 1.419], [-2.007, -4.014, 2.838], [-6.021, -4.014, 2.838], [-6.021, 0.0, 2.838], [-2.007, 0.0, 2.838], [-8.028, -8.028, 4.257], [-4.014, -8.028, 4.257], [-4.014, -4.014, 4.257], [-8.028, -4.014, 4.257], [-8.005, -6.024, 5.73], [-4.002, -6.016, 5.683], [-4.004, -2.004, 5.694], [-8.082, -2.011, 5.686], [-6.053, -2.039, 7.023], [-10.045, -6.005, 7.098], [-5.97, -5.993, 7.125], [-2.029, -2.04, 7.157], [-5.901, -8.007, 8.543], [-6.076, -0.053, 8.542], [-5.97, -3.947, 8.508], [-9.943, -4.07, 8.659], [-3.978, -0.119, 9.768], [-3.994, -3.509, 9.906], [-7.979, -0.971, 9.975], [-7.838, -3.711, 10.092], [-10.632, -6.269, 10.702], [-8.009, -6.066, 11.139], [-5.669, -7.449, 11.546], [-3.407, -1.689, 11.521], [-4.647, -4.965, 11.786], [-6.974, -0.351, 12.315], [-8.905, -2.284, 12.403], [-9.726, -5.119, 13.186], [-6.825, -4.642, 13.224], [-8.472, -7.806, 13.356], [-3.92, -3.149, 13.837], [-4.068, -6.52, 14.101], [-6.748, -1.62, 14.727], [-1.84, -0.854, 14.741], [-9.008, -3.71, 15.401], [-5.793, -3.942, 15.412], [-9.781, -6.834, 15.859], [-6.786, -6.257, 16.016], [-4.177, -1.294, 16.438], [-3.797, -4.644, 16.784], [-4.225, -8.02, 17.036], [-6.773, -3.011, 17.589], [-1.789, -2.471, 17.915], [-5.821, -5.399, 18.2], [-8.977, -5.391, 18.29], [-5.797, -0.249, 18.709], [-6.78, -7.749, 18.984], [-4.264, -2.733, 19.52], [-3.811, -6.104, 19.656], [-8.204, -1.385, 20.121]]}, "structure_relaxed_in_r2scan": {"lattice_angstrom": [[-8.028, 0.0, 0.0], [-4.014, -8.028, 0.0], [-4.824, -3.829, 35.32]], "species": ["Zr", "Al", "Fe", "Zr", "Al", "Zr", "Zr", "Zr", "Zr", "As", "As", "As", "As", "Zr", "Al", "Al", "Al", "Al", "As", "As", "As", "As", "Al", "Al", "Al", "Al", "As", "As", "As", "As", "Al", "Al", "Al", "Al", "As", "As", "As", "As", "Al", "Al", "Al", "Al", "As", "As", "As", "As", "Al", "Al", "Al", "Al", "As", "As", "As", "As", "Al", "Al", "Al", "Al", "As", "As", "As", "As", "Al", "Al", "Al", "Al", "As", "As", "As", "As", "Al", "Al", "Al", "Al", "Zr", "As", "Zr", "As", "As", "As", "Zr", "Al", "Zr", "Zr", "Zr", "Zr", "Zr", "Al", "Zr", "Fe", "Al", "Zr", "Zr", "Zr", "Zr", "Zr", "Al", "Fe", "Zr", "Al", "Zr", "Zr", "Zr", "Zr"], "cartesian_positions_angstrom": [[-1.949, -0.726, -14.996], [-5.033, -0.039, -14.702], [-8.784, -3.348, -14.278], [-4.138, -2.997, -14.145], [-4.986, -5.792, -13.644], [-10.035, -5.368, -13.152], [-7.664, -0.544, -13.011], [-7.031, -3.797, -12.596], [-7.197, -7.913, -12.485], [-1.941, -2.442, -12.471], [-5.355, -1.577, -12.034], [-3.968, -6.498, -11.3], [-8.116, -5.823, -11.11], [-4.032, -3.76, -11.051], [-1.242, -1.987, -10.062], [-6.011, -5.949, -9.926], [-6.585, -1.999, -9.915], [-10.068, -6.058, -9.771], [-1.988, -0.025, -8.61], [-2.079, -3.905, -8.576], [-5.892, -3.952, -8.495], [-6.042, -0.065, -8.454], [-8.02, -4.021, -7.166], [-3.978, -0.038, -7.148], [-4.047, -8.011, -7.09], [-3.972, -3.958, -7.007], [-4.01, -6.013, -5.66], [-8.02, -6.03, -5.726], [-8.034, -2.023, -5.698], [-4.005, -1.964, -5.634], [-6.021, -2.007, -4.257], [-2.007, -2.007, -4.257], [-6.021, -6.021, -4.257], [-10.034, -6.021, -4.257], [-10.034, -8.028, -2.838], [-6.021, -8.028, -2.838], [-6.021, -4.014, -2.838], [-2.007, -4.014, -2.838], [-4.014, -4.014, -1.419], [-8.028, -4.014, -1.419], [-4.014, -8.028, -1.419], [-4.014, 0.0, -1.419], [-4.014, -2.007, 0.0], [-8.028, -2.007, 0.0], [-4.014, -6.021, 0.0], [-8.028, -6.021, 0.0], [-10.034, -6.021, 1.419], [-6.021, -6.021, 1.419], [-6.021, -2.007, 1.419], [-2.007, -2.007, 1.419], [-2.007, -4.014, 2.838], [-6.021, -4.014, 2.838], [-6.021, 0.0, 2.838], [-2.007, 0.0, 2.838], [-8.028, -8.028, 4.257], [-4.014, -8.028, 4.257], [-4.014, -4.014, 4.257], [-8.028, -4.014, 4.257], [-8.013, -6.022, 5.71], [-4.006, -6.018, 5.675], [-3.989, -2.006, 5.68], [-8.072, -2.011, 5.68], [-6.034, -2.059, 7.023], [-10.046, -6.004, 7.108], [-5.982, -5.999, 7.126], [-2.02, -2.037, 7.177], [-5.952, -8.001, 8.547], [-6.109, -0.071, 8.502], [-5.939, -3.965, 8.508], [-9.922, -4.07, 8.648], [-4.032, -0.099, 9.801], [-3.961, -3.525, 9.921], [-7.999, -0.953, 9.963], [-7.803, -3.72, 10.12], [-10.667, -6.342, 10.705], [-8.052, -6.068, 11.164], [-5.7, -7.454, 11.564], [-3.426, -1.702, 11.509], [-4.598, -4.964, 11.799], [-6.986, -0.426, 12.301], [-8.918, -2.298, 12.377], [-9.711, -5.16, 13.248], [-6.826, -4.556, 13.15], [-8.496, -7.829, 13.326], [-3.877, -3.112, 13.86], [-4.042, -6.538, 14.046], [-6.741, -1.582, 14.757], [-1.849, -0.792, 14.67], [-9.004, -3.604, 15.366], [-5.808, -3.871, 15.338], [-9.789, -6.783, 15.821], [-6.797, -6.221, 15.926], [-4.138, -1.217, 16.406], [-3.813, -4.642, 16.718], [-4.261, -7.992, 16.987], [-6.781, -3.036, 17.544], [-1.81, -2.481, 17.9], [-5.825, -5.407, 18.177], [-8.97, -5.404, 18.246], [-5.826, -0.27, 18.682], [-6.793, -7.765, 18.929], [-4.267, -2.77, 19.509], [-3.791, -6.118, 19.603], [-8.252, -1.369, 20.129]]}}], "notes_on_the_results": {"notes": ["the chemical potentials given are in the middle of the range that the two crystals allow; the search could add or remove atoms at those, as if from a reservoir, and the interface energy includes what that gained; had the two crystals been their only source, with pure elements left over, the same cells would give about 0.4 J/m², or less if those elements reacted in turn", "in its cell the two crystals have mixed, so the interface isn't abrupt: the barrier there is that of the mixed layer found, and not of the contact's own crystal and face, and the interface energy includes the heat of that reaction, as far as this thin cell and short search let it go"]}, "run_times": ["structure search with the learned potential PET-MAD (104 atoms): 540 s on 16 vCPUs (AMD EPYC).", "r²SCAN relaxation in our DFT code (104 atoms): 263 s on 16 vCPUs (Intel Xeon).", "r²SCAN single point in our DFT code (104 atoms): 438 s on 16 vCPUs (AMD EPYC)."]}